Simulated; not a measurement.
{"formula": "CdIn2NpCl8", "space_group": "P2/m", "property": "orbital make-up of the electronic states", "method": {"name": "r²SCAN+U (U = 1 eV on Np), with Löwdin's projections of the states", "program": "dft", "known_error": "We haven't tested it with a U on an f shell, and without a U another choice of orbitals often changes a share by 10 to 60% of itself, and typically moves a centre by 0.1 eV, or by 0.3 for an early metal's d and 0.7 for a metal's p."}, "notes": ["The DFT code projects the states on free atoms' orbitals, made orthogonal by Löwdin's method, and our own script averages over energy, so counts and shares are approximate.", "A shell's centre is the mean energy of the middle 80% of its filled states, over all its element's atoms, and its marks are the means around their 10% and 90% points. Its count includes its share of the bonds, so a formally empty shell has one too.", "In our tests against measurement (in arXiv:1505.05245 and arXiv:2007.11150), r²SCAN put the d states of Zn and Cd 1.6 to 3.2 eV too high.", "Energies are from the valence-band top, and states are counted down to −12 eV, or −17 for Cd 4d, In 5s, In 5p, Np 6d and Cl 3p. A shell may have gaps between its marks, so its centre is a mean and needn't be a level. Weight in a distant band can pull a mark far out, and the centre too.", "The U lowers the filled states of the shell that it acts on and raises the empty ones, so these figures depend on its size.", "In reality the 5f states of Np are much changed by spin–orbit coupling and by correlation, which are left out, so their figures are only a rough guide.", "The shares of the highest filled and the lowest empty state are means over any states that are degenerate with them. Those within 0.3 eV can differ, since a flatter band nearby can outweigh that state.", "The rest of the states lies in shells that aren't named, such as most elements' outer s, or in no orbital, as between the atoms. Most metals' empty p shells aren't projected on, so their neighbours' counts and shares take in part of that weight.", "The d shell of Np is wide enough to take in part of the neighbours' states, so its weight in the filled states can be too high.", "These states are calculated without spin–orbit coupling, which would split In 5p.", "The remaining notes are on the crystal's structure and ground state.", "The ground state's moments on neptunium are the spins alone, without the orbital moments that spin–orbit coupling brings. The real moments on neptunium, and their order, may be quite different, or they may vanish.", "r²SCAN+U can choose the wrong magnetic order, or give one to a crystal that really has none."], "caution": "The crystal's structure or ground state is in some doubt; see the notes after the results.", "structure": {"cell": {"a": 6.606, "b": 8.288, "c": 7.021, "beta": 92.52}, "sites": [["Cd", "1a", 0, 0, 0], ["In", "2l", 0.5, 0.2345, 0.5], ["Np", "1b", 0, 0.5, 0], ["Cl", "2m", 0.2031, 0, 0.2989], ["Cl", "2n", 0.2132, 0.5, 0.3204], ["Cl", "4o", 0.2295, 0.2665, 0.8708]], "relaxed_in": "r²SCAN+U (U = 1 eV on Np)", "starting_structure": "a calculated one from the Alexandria database"}, "values": {"filled_shells": {"Cd 4d": {"electrons_per_atom": 10.0, "centre_eV": -7.88, "lower_mark_eV": -8.0, "upper_mark_eV": -7.6}, "In 5s": {"electrons_per_atom": 1.9, "centre_eV": -1.95, "lower_mark_eV": -4.6, "upper_mark_eV": -0.2}, "In 5p": {"electrons_per_atom": 0.7, "centre_eV": null, "lower_mark_eV": null, "upper_mark_eV": -2.0}, "Np 6d": {"electrons_per_atom": 2.1, "centre_eV": null, "lower_mark_eV": null, "upper_mark_eV": -2.6}, "Np 5f": {"electrons_per_atom": 3.8, "centre_eV": -1.97, "lower_mark_eV": -3.0, "upper_mark_eV": -1.3}, "Cl 3p": {"electrons_per_atom": 5.4, "centre_eV": -2.74, "lower_mark_eV": -4.1, "upper_mark_eV": -1.6}}, "shares_within_0.3_eV_of_the_valence_band_top_percent": {"In 5s": 51, "Cl 3p": 41, "Np 5f": 3, "Np 6d": 1, "In 5p": 1, "the rest": 2}, "shares_within_0.3_eV_of_the_conduction_band_bottom_percent": {"Np 5f": 83, "Cl 3p": 13, "In 5s": 1, "In 5p": 1, "the rest": 2}, "shares_of_the_highest_filled_state_percent": {"In 5s": 52, "Cl 3p": 45, "Np 6d": 2, "the rest": 1}, "shares_of_the_lowest_empty_state_percent": {"Np 5f": 86, "Cl 3p": 11, "In 5p": 1, "the rest": 2}}, "ground_state": {"method": "r²SCAN+U", "program": "dft", "energy_above_hull_meV_per_atom": 142, "magnetic_order": "antiferromagnetic", "kind_of_order_is_decided_in_this_method": false}, "notes_on_the_results": {"notes": ["Part of In 5p lies far down, among the s bands, which pull its lower mark down to −14.8 eV, and can pull its centre too, which comes out at −5.28 eV, so neither is given as a value.", "Part of Np 6d lies far down, among the s bands, which pull its lower mark down to −15.2 eV, and can pull its centre too, which comes out at −5.74 eV, so neither is given as a value.", "The remaining notes are on the crystal's structure and ground state.", "The magnetic order is undecided, since the lowest states are too close to rank with confidence.", "The electrons with a U may settle in several states, and this is the lowest that a search found in this cell."]}, "run_times": {"this_property": ["r²SCAN+U single point with density of states (24 atoms, 36 k-points, 252-point k-mesh for the density of states, spin-polarised): 2.4 min on 16 vCPUs (Intel Xeon)."]}}